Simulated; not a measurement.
{"formula": "TbPtSb", "space_group": "F-43m", "property": "self-trapping of a carrier as a small polaron", "of": {"carrier": "electron"}, "method": {"name": "r²SCAN supercell at one k-point, searched from several distortions in PBEsol, with the carrier's self-interaction avoided by taking its energy from an orbital of the distorted, neutral cell and its forces from a run with a twentieth of it", "program": "VASP 6.6.1, with our DFT code for the permittivities", "known_error": "In 34 cases in oxides and halides, of which only three were free holes, it agreed with measurement on whether a carrier traps itself."}, "notes": ["A starting distortion around a single atom was calculated for Pt and Tb, and for no other element. The 4f shell of Tb is frozen, so the electron can't go into it here. If it does in the real crystal, it is trapped more deeply.", "The values leave out spin–orbit coupling.", "The remaining notes are on the crystal's structure and ground state.", "Tb is calculated as trivalent, with its 4f electrons held in the core, so their moment and levels are left out. Its PAW file is pslibrary's, regenerated with an added f projector that was set by agreement with VASP.", "The ground state's band edges weren't searched for again with spin–orbit coupling, so its gap with that may be too wide. The ground state's two gaps alone don't show whether spin–orbit coupling has inverted the bands.", "With spin–orbit coupling a gap in r²SCAN is usually too narrow, unless the bands are inverted, so it needn't be nearer the real one than the gap without.", "The ground state's values with spin–orbit coupling are our DFT code's without it, plus the changes that VASP finds in r²SCAN, since our DFT code can't add it with our PAW files that hold 4f electrons in the core."], "caution": "The crystal's structure or ground state is in some doubt; see the notes after the results.", "values": {"trapping_energy_eV": 0.0}, "structure": {"cell": {"a": 6.59}, "sites": [["Tb", "4a", 0, 0, 0], ["Pt", "4c", 0.25, 0.25, 0.25], ["Sb", "4b", 0.5, 0.5, 0.5]], "relaxed_in": "r²SCAN", "starting_structure": "a calculated one from the Materials Project"}, "ground_state": {"method": "r²SCAN", "program": "our DFT code", "energy_above_hull_meV_per_atom": 0, "magnetic_order_without_4f_moments": "none"}, "notes_on_the_results": {"notes": ["The supercell has 48 atoms, and its images lie 11.4 Å apart. In that cell, at one mean-value k-point, away from Γ, VASP relaxed two starting distortions with PBEsol, in which none bound the electron, and then the likeliest of them with r²SCAN. In r²SCAN, at that k-point, the undistorted cell's lowest empty orbital is 58% on Pt, 31% on Tb and 11% on Sb, counting only what lies within spheres about the atoms, which would miss much of it if it is s-like.", "No self-trapped electron was found. From the likeliest starting structure it spread too far to count as localised in both functionals, even when the forces that it exerts on the atoms were artificially increased. So the trapping energy is given as 0. A large polaron, wider than the cell, isn't ruled out.", "The remaining notes are on the crystal's structure and ground state.", "Without spin–orbit coupling, a narrow gap in r²SCAN of a compound of Sb, Te, Hg or Tl can be too wide as well as too narrow."]}, "run_times": {"this_property": ["Our DFT code, r²SCAN single point (3 atoms, 5×5×5 k-mesh): 4 s on 4 vCPUs (Intel Xeon).", "Our DFT code, r²SCAN DFPT Γ-point phonons, permittivity and Born charges with their ground state (3 atoms, 8×8×8 k-mesh, 10×10×10 non-uniform k-mesh for the field's response in a reduced basis): 2.0 min on 4 vCPUs (AMD EPYC)."]}}